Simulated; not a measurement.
{"material": "amorphous SiO₂/largely crystalline HfO₂ with an oxide layer of 75% Sm and 25% Rb", "family": "dipole layers between amorphous silica and largely crystalline hafnia", "design": {"dopant": "Rb", "codopant": "Sm", "share": 75}, "added_cations_1e14_per_cm2": {"Rb": 1.81, "Sm": 5.44}, "method": "Learned potentials made this structure. NEP89 quenched the two films, and PET-MAD relaxed them, and then, with every mass set to 25 u, melted the middle of the stack at 5000 K, held it at 3200 K for 4.5 ps, cooled it to 1400 K in 9 ps and then to 100 K, and relaxed it. r²SCAN in our DFT code at 500 eV (PAW, Γ point, dipole correction) then relaxed it for up to 12 steps, towards 0.12 eV/Å. Atoms tagged 0 stayed where the potentials put them, and those tagged 2 moved as one body. The undoped stacks' and crystalline oxides' values were calculated beforehand in our DFT code, with the same PAW files. A threshold shift is the vacuum step of a blank, which is the same stack with a layer of HfO₂, less this stack's. The learned potential is poor for open 4f shells, so it melted Y in place of Sm, and only the DFT relaxation tells the two apart. There Sm is trivalent, with its 4f electrons held in the core, so their levels are left out of the gap.", "check_against_measurements": "This method missed its check: for six elements, differences between mean shifts were 0.32 V off, where 0.25 was allowed and predicting no change gives 0.44. That supports a large change's direction, and not its size. The other quantities are unchecked. No measured shift was compared for Rb. No measured shift was compared for Sm.", "limits": "There is no silicon channel, gate metal or fixed charge, and the layer was put at the interface by hand. The potentials have no explicit long-range electrostatics. PET-MAD's energies favour large dipoles more than r²SCAN's do, so it probably exaggerates differences between layers. The slab's free faces can set its gap. The melt's height is fixed by an assumed volume for each oxide, which the added thickness mostly repeats.", "note": "This is one small glass. Its step scatters from glass to glass by 0.6 to 1.2 V, depending on the layer, so only the mean of many is a prediction. A state's shares are as our DFT code divides it among the atoms, and another division would give other shares.", "caution": "Some of these results are doubtful; see the notes after them.", "zero_of_the_shifts": "The blank only adds HfO₂ to HfO₂, which should shift nothing, yet its vacuum step lies 0.26 ± 0.05 V from that of the stack with no layer, for an unknown cause. So the zero of these shifts is unsure by about that much, and those from the blank were mostly more negative than the measured ones.", "threshold_shift_of_all_cells_V": {"mean": -0.799, "standard_error": 0.088, "cells": 126, "mean_from_the_stack_with_no_layer": -0.53}, "r2SCAN": {"vacuum_step_hafnia_less_silica_eV": -1.03, "slab_gap_eV": 4.149, "highest_filled_state_shares": {"O": 0.94, "Si": 0.0, "Hf": 0.04, "Rb": 0.0, "Sm": 0.01}, "lowest_empty_state_shares": {"O": 0.4, "Si": 0.0, "Hf": 0.6, "Rb": 0.0, "Sm": 0.0}, "threshold_shift_V": 0.114, "largest_force_left_eV_per_angstrom": 0.213, "dopants": {"Rb": {"effective_coordination_number": 5.86, "oxygen_bond_angstrom": 2.933, "share_of_its_oxygens_on_Si": 0.92, "share_of_its_oxygens_on_Hf": 0.08}, "Sm": {"effective_coordination_number": 5.21, "oxygen_bond_angstrom": 2.317, "share_of_its_oxygens_on_Si": 0.54, "share_of_its_oxygens_on_Hf": 0.5}}, "Si_O_Si_bridges": 41, "oxygens_on_one_Si": 14, "O_O_bonds": 0}, "structure_from_the_learned_potentials": {"cell_angstrom": [10.5, 10.5, 30.0], "elements": "O O O O O O O O O O Si O O Si O Si O Si Si Si O O Si O Si Si O O O O O O O O O Si Si Si Si O O O O Si Si Si Si O O O O O O Si O Si Si Si O Si Si O O O Si O O O O O O O O O Hf O O Hf O O O O Hf Hf O Hf Hf O O O O O O O Hf Hf Hf O O O Hf O O O O Hf O O O O O Hf Hf O O O O Hf O O O Hf Hf O O Hf Hf O O O Hf O Hf O O Hf Hf O Hf O Hf O O O Rb Sm O O O Sm Sm O Sm O Rb O O Sm O O O Sm", "tags": "111111010110011001101100110001111110100000001100101011010100010101000000212212122222111121121111122112211112221212222211212122112222211111212211111111111111111111", "positions_angstrom": [[1.824, 5.539, 12.097], [1.061, 5.048, 18.881], [1.03, 7.628, 18.905], [1.138, 0.666, 10.541], [9.818, 5.214, 11.519], [2.611, 3.416, 16.203], [4.453, 9.65, 7.158], [9.71, 0.642, 17.204], [8.537, 1.467, 6.709], [5.724, 7.633, 11.167], [3.43, 5.653, 12.354], [7.376, 3.233, 5.396], [0.946, 4.693, 7.398], [3.809, 2.602, 12.82], [5.736, 0.056, 10.945], [6.876, 3.673, 9.32], [5.668, 2.308, 6.921], [5.797, 0.44, 12.562], [1.529, 2.24, 10.785], [7.638, 4.477, 6.437], [7.563, 4.643, 10.384], [6.972, 2.12, 9.81], [7.037, 1.801, 6.182], [3.736, 7.984, 9.217], [2.747, 1.928, 15.706], [10.315, 10.291, 9.996], [4.227, 7.091, 6.81], [0.634, 2.072, 6.99], [2.06, 8.692, 7.291], [9.562, 9.899, 11.315], [3.891, 4.206, 12.949], [3.979, 5.852, 10.804], [3.7, 1.114, 16.798], [0.66, 3.098, 11.882], [8.214, 7.105, 10.913], [10.15, 5.696, 7.422], [7.042, 7.192, 12.072], [1.544, 3.213, 7.727], [5.978, 0.838, 9.568], [6.539, 0.26, 5.804], [0.088, 8.867, 9.124], [5.784, 6.479, 8.787], [7.687, 3.846, 7.935], [4.573, 2.698, 8.047], [4.74, 10.384, 17.119], [4.818, 6.968, 10.002], [0.469, 8.68, 7.542], [9.09, 5.178, 6.297], [3.81, 6.852, 13.342], [5.279, 3.87, 8.962], [4.842, 9.918, 13.35], [10.352, 9.984, 6.766], [2.991, 2.165, 11.478], [10.312, 1.455, 15.911], [9.738, 0.863, 8.896], [0.512, 4.659, 12.457], [5.798, 6.813, 7.18], [8.82, 5.708, 10.38], [4.536, 1.378, 9.003], [9.944, 0.983, 7.296], [3.575, 8.362, 7.628], [7.022, 5.908, 13.052], [6.461, 5.6, 6.35], [3.222, 1.894, 14.15], [6.073, 9.755, 7.021], [5.285, 2.014, 12.609], [9.519, 5.755, 8.915], [6.605, 8.215, 6.869], [3.15, 3.108, 7.387], [6.627, 10.364, 8.437], [1.504, 2.949, 9.315], [10.481, 7.232, 7.025], [4.651, 1.335, 22.786], [9.941, 10.417, 20.918], [1.149, 8.056, 24.176], [1.146, 9.31, 22.593], [8.075, 2.572, 18.652], [6.398, 5.472, 23.075], [4.438, 9.089, 16.294], [1.151, 6.585, 22.788], [6.397, 4.097, 24.546], [8.145, 9.312, 22.593], [9.898, 5.474, 23.076], [4.65, 2.805, 24.177], [6.257, 8.033, 19.996], [1.142, 3.787, 20.479], [10.021, 1.132, 19.232], [9.884, 5.238, 20.884], [8.148, 6.588, 22.786], [6.48, 2.693, 20.711], [4.632, 5.426, 18.935], [1.152, 4.059, 22.596], [6.409, 5.176, 20.983], [9.769, 5.755, 16.989], [2.708, 6.306, 18.896], [1.156, 8.99, 20.434], [2.891, 1.309, 19.31], [2.9, 1.657, 24.603], [2.898, 4.098, 24.554], [6.744, 7.539, 16.259], [8.09, 3.898, 20.521], [9.894, 1.658, 24.603], [2.9, 6.909, 24.604], [2.849, 5.191, 20.879], [7.262, 0.576, 13.128], [8.654, 4.053, 17.187], [1.192, 2.37, 18.914], [6.398, 9.349, 24.551], [8.149, 1.34, 22.777], [4.649, 6.587, 22.784], [2.965, 10.477, 20.942], [9.896, 0.222, 23.077], [4.693, 3.994, 20.441], [6.397, 6.906, 24.603], [9.898, 6.908, 24.602], [4.655, 9.311, 22.591], [4.646, 4.06, 22.595], [2.898, 0.223, 23.076], [3.101, 7.937, 20.223], [4.445, 10.243, 18.787], [1.148, 1.335, 22.793], [4.65, 9.126, 20.53], [4.65, 8.056, 24.175], [8.171, 10.47, 19.096], [2.899, 9.349, 24.545], [8.148, 2.806, 24.172], [6.474, 1.311, 19.232], [2.908, 2.702, 20.743], [8.149, 4.064, 22.59], [6.403, 1.655, 24.6], [8.148, 8.057, 24.177], [9.897, 4.1, 24.547], [6.401, 0.22, 23.075], [2.663, 6.329, 16.984], [9.158, 8.552, 15.213], [9.914, 6.471, 19.147], [8.13, 8.992, 20.433], [1.224, 10.41, 19.056], [1.148, 2.808, 24.18], [6.329, 10.49, 20.886], [2.899, 5.47, 23.08], [9.894, 9.35, 24.548], [9.827, 7.903, 20.706], [1.376, 1.079, 15.77], [2.76, 9.218, 11.708], [1.236, 4.994, 16.074], [10.16, 3.058, 16.308], [7.268, 8.314, 13.234], [6.306, 0.36, 17.214], [6.454, 6.568, 18.277], [5.154, 8.137, 14.508], [8.121, 5.175, 18.89], [8.94, 9.878, 13.382], [7.385, 4.706, 15.969], [7.829, 3.229, 13.247], [4.7, 2.367, 19.018], [8.428, 7.87, 18.577], [8.202, 9.414, 16.927], [0.154, 4.871, 14.011], [9.827, 2.688, 20.598], [9.499, 1.075, 14.61], [8.223, 6.572, 14.921]]}, "structure_after_r2SCAN": {"cell_angstrom": [10.5, 10.5, 30.0], "elements": "O O O O O O O O O O Si O O Si O Si O Si Si Si O O Si O Si Si O O O O O O O O O Si Si Si Si O O O O Si Si Si Si O O O O O O Si O Si Si Si O Si Si O O O Si O O O O O O O O O Hf O O Hf O O O O Hf Hf O Hf Hf O O O O O O O Hf Hf Hf O O O Hf O O O O Hf O O O O O Hf Hf O O O O Hf O O O Hf Hf O O Hf Hf O O O Hf O Hf O O Hf Hf O Hf O Hf O O O Rb Sm O O O Sm Sm O Sm O Rb O O Sm O O O Sm", "tags": "111111010110011001101100110001111110100000001100101011010100010101000000212212122222111121121111122112211112221212222211212122112222211111212211111111111111111111", "positions_angstrom": [[1.805, 5.194, 12.029], [1.02, 5.162, 18.531], [0.972, 7.733, 18.64], [1.05, 0.656, 10.588], [9.807, 5.506, 11.492], [2.574, 3.532, 16.028], [4.453, 9.65, 7.158], [9.72, 0.772, 16.927], [8.537, 1.467, 6.709], [5.559, 7.598, 11.176], [3.373, 5.528, 12.245], [7.376, 3.233, 5.396], [0.946, 4.693, 7.398], [3.799, 2.614, 12.728], [5.918, -0.049, 10.898], [6.876, 3.673, 9.32], [5.668, 2.308, 6.921], [5.534, 0.333, 12.456], [1.33, 2.263, 10.78], [7.638, 4.477, 6.437], [7.592, 4.614, 10.39], [6.971, 2.123, 9.806], [7.037, 1.801, 6.182], [3.736, 7.984, 9.217], [2.664, 2.045, 15.534], [10.271, 10.279, 9.964], [4.227, 7.091, 6.81], [0.634, 2.072, 6.99], [2.06, 8.692, 7.291], [9.409, 9.851, 11.19], [4.076, 4.196, 12.847], [3.867, 5.79, 10.691], [3.415, 1.156, 16.715], [0.26, 3.098, 11.716], [8.045, 7.163, 10.696], [10.15, 5.696, 7.422], [6.959, 7.202, 11.922], [1.544, 3.213, 7.727], [5.978, 0.838, 9.568], [6.539, 0.26, 5.804], [0.088, 8.867, 9.124], [5.784, 6.479, 8.787], [7.687, 3.846, 7.935], [4.573, 2.698, 8.047], [4.61, 10.524, 16.894], [4.749, 6.925, 9.962], [0.469, 8.68, 7.542], [9.09, 5.178, 6.297], [3.55, 6.76, 13.235], [5.279, 3.87, 8.962], [4.406, 9.829, 12.969], [10.352, 9.984, 6.766], [2.692, 2.315, 11.617], [10.208, 1.662, 15.647], [9.738, 0.863, 8.896], [0.336, 4.634, 12.364], [5.798, 6.813, 7.18], [8.759, 5.768, 10.328], [4.536, 1.378, 9.003], [9.944, 0.983, 7.296], [3.575, 8.362, 7.628], [6.968, 5.904, 12.866], [6.461, 5.6, 6.35], [3.487, 1.94, 14.154], [6.073, 9.755, 7.021], [5.133, 1.916, 12.218], [9.519, 5.755, 8.915], [6.605, 8.215, 6.869], [3.15, 3.108, 7.387], [6.627, 10.364, 8.437], [1.504, 2.949, 9.315], [10.481, 7.232, 7.025], [4.579, 1.421, 22.493], [9.859, 10.511, 20.619], [1.077, 8.142, 23.883], [1.074, 9.396, 22.3], [7.986, 2.677, 18.374], [6.326, 5.557, 22.782], [4.332, 9.244, 16.048], [1.079, 6.67, 22.495], [6.325, 4.183, 24.253], [8.073, 9.398, 22.3], [9.826, 5.559, 22.782], [4.578, 2.89, 23.884], [6.183, 8.128, 19.715], [1.069, 3.901, 20.174], [9.956, 1.238, 18.949], [9.853, 5.333, 20.595], [8.076, 6.673, 22.492], [6.41, 2.771, 20.451], [4.528, 5.444, 18.689], [1.08, 4.144, 22.303], [6.34, 5.26, 20.688], [9.64, 5.912, 16.732], [2.667, 6.428, 18.686], [1.09, 9.1, 20.155], [2.805, 1.398, 19.034], [2.828, 1.743, 24.31], [2.826, 4.184, 24.261], [6.708, 7.696, 15.96], [8.015, 3.979, 20.258], [9.822, 1.744, 24.31], [2.828, 6.994, 24.31], [2.751, 5.292, 20.604], [6.758, 0.438, 13.468], [8.566, 4.17, 16.986], [1.119, 2.474, 18.632], [6.326, 9.434, 24.258], [8.077, 1.426, 22.484], [4.577, 6.672, 22.491], [2.885, 10.566, 20.659], [9.824, 0.308, 22.783], [4.614, 4.048, 20.168], [6.325, 6.992, 24.309], [9.826, 6.994, 24.308], [4.583, 9.397, 22.298], [4.574, 4.145, 22.302], [2.826, 0.308, 22.782], [3.037, 8.038, 19.974], [4.396, 10.325, 18.545], [1.076, 1.421, 22.5], [4.597, 9.211, 20.263], [4.578, 8.142, 23.882], [8.083, 10.588, 18.799], [2.827, 9.435, 24.251], [8.076, 2.892, 23.879], [6.392, 1.408, 18.965], [2.824, 2.807, 20.456], [8.077, 4.15, 22.297], [6.331, 1.741, 24.307], [8.076, 8.142, 23.884], [9.825, 4.186, 24.254], [6.329, 0.305, 22.782], [2.785, 6.544, 16.774], [9.213, 8.668, 14.954], [9.844, 6.602, 18.883], [8.052, 9.094, 20.138], [1.15, 10.507, 18.773], [1.076, 2.894, 23.887], [6.266, 10.578, 20.609], [2.827, 5.556, 22.787], [9.822, 9.435, 24.255], [9.754, 8.008, 20.437], [1.248, 1.313, 15.278], [2.225, 8.803, 11.702], [1.232, 5.206, 15.916], [10.111, 3.226, 16.136], [7.19, 8.324, 13.062], [6.136, 0.599, 16.928], [6.354, 6.591, 17.924], [5.012, 8.13, 14.281], [8.095, 5.276, 18.667], [8.732, 10.051, 13.236], [7.195, 4.857, 15.908], [7.412, 3.227, 13.238], [4.628, 2.454, 18.757], [8.361, 7.986, 18.311], [8.058, 9.566, 16.619], [-0.038, 4.937, 13.896], [9.755, 2.788, 20.307], [9.237, 1.365, 14.431], [8.298, 6.619, 14.676]]}, "notes_on_the_results": {"known_limit": "Where our DFT code holds a lanthanide's 4f shell in the core, it uses pslibrary's PAW files with an added f projector. That projector was set by agreement with VASP, so a repeat in VASP isn't wholly independent. "}, "run_times": ["melt and quench of 2 cells with the learned potential PET-MAD, 64 runs (162 atoms): 2,104 to 6,999 s each on 4 vCPUs (AMD EPYC, Intel Xeon).", "r²SCAN relaxation in our DFT code, 127 runs (162 atoms): 196 to 1,359 s each on 16 vCPUs (AMD EPYC, Intel Xeon).", "HSE06 single point in our DFT code, 4 runs (162 atoms): 490 to 1,117 s each on 16 vCPUs (AMD EPYC, Intel Xeon)."]}